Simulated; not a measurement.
{"formula": "ZnAs", "space_group": "Pbca", "property": "point defect", "of": {"defect": "Se on As's site"}, "method": {"name": "HSE06 supercell at one k-point, with the atoms held where r²SCAN left them after a search in PBEsol, and corrected for its size", "program": "VASP 6.6.1, with our DFT code for the band gap and the permittivities, our DFT code for the step to the valence-band top, and pydefect 0.10.1 for the correction", "known_error": "Twenty donors' levels were 0.13 eV from measured ones on average, but the eight deeper than 0.1 eV were 0.3 off and the worst 1.2. Any check of this hybrid's levels against measurement, here or in the notes, used r²SCAN's step from the supercell's highest filled level to the valence-band top. None was repeated with the hybrid's own step, which is used here. That step is calculated in our DFT code, and is taken to be the same in VASP."}, "notes": ["Charges from +1 to −1 were calculated, in a supercell of 64 atoms whose images lie 11.4 Å apart. There, at one mean-value k-point, away from Γ, VASP relaxed eleven defect structures with PBEsol, and then, with r²SCAN, the best at each charge that the defect held. A relaxation stops, often at its first step in the second functional, once it is predicted to gain under 4 meV more in the first or 8 meV in the second, and that gain is counted. One that runs out of steps may have up to 50 meV left. The size correction (after Kumagai and Oba) uses a static permittivity of 21 to 25 by axis.", "Only the nearest neighbours are listed, so longer bonds may be left out."], "structure": {"cell": {"a": 5.676, "b": 7.24, "c": 7.563}, "sites": [["Zn", "8c", 0.0361, 0.1149, 0.1333], ["As", "8c", 0.1367, 0.5738, 0.8991]], "relaxed_in": "r²SCAN", "starting_structure": "a measured one from the Crystallography Open Database"}, "values": {"host_band_gap_eV": 0.9, "stable_charges": [1, -1], "transition_levels": [{"charges": "+1/-1", "above_valence_band_eV": 0.7, "below_conduction_band_eV": 0.2}]}, "ground_state": {"method": "r²SCAN", "program": "our DFT code", "energy_above_hull_meV_per_atom": 23, "magnetic_order": "none"}, "notes_on_the_results": {"notes": ["VASP then ran HSE06 on three of the defect's structures and on the perfect cell, with the atoms held. Those are the states that were stable in r²SCAN or might become so, and the hybrid hasn't tested any other charge. The valence-band top is the perfect cell's highest level, moved by HSE06's own step from its k-point to the true top, and the gap of 0.9 eV is HSE06's by our DFT code. The step from the perfect cell's highest filled level to the valence-band top is 0.58 eV, by two HSE06 runs in our DFT code on r²SCAN's structures: the perfect supercell at its one k-point, and the crystal's own cell on a k-mesh. Having only one k-point shifts that level, usually downwards through the exact exchange, and counting the step from it cancels that error.", "As the Fermi level rises through the gap, the defect's charge goes from +1 to −1. (+1/−1) lies 0.70 eV above the valence-band top and 0.20 eV below the conduction-band bottom. It takes more than one electron at once (negative U), and there the charge 0 lies 0.19 eV higher by a hydrogen-like estimate.", "Counting from the valence-band top, the study from r²SCAN's energies, in the same gap, has (+1/−1) at 0.66 eV.", "At a charge of +1, it has 1 As at 2.46 Å and 4 Zn at 2.56 to 2.80 Å, where As had 1 As at 2.43 Å and 4 Zn at 2.47 to 2.66 Å. At a charge of −1, it has 5 Zn at 2.46 to 2.81 Å, where As had 1 As at 2.43 Å and 4 Zn at 2.47 to 2.66 Å (of which 1 As is now 3.34 Å away), and lies 0.5 Å off the site.", "The remaining notes are on the crystal's structure and ground state.", "At its size, the gap in r²SCAN is typically 20 to 40% too narrow, by our tests, and can be under half the real one."]}, "run_times": {"this_property": ["Our DFT code, r²SCAN single point (16 atoms, 36 k-points): 6 s on 4 vCPUs (Intel Xeon 6975P-C).", "Our DFT code, HSE06 single point with band energies (16 atoms, 54 k-points, bands at 7 k-points): 4.7 min on 16 vCPUs (AMD EPYC).", "Our DFT code, r²SCAN single point with band energies (16 atoms, 64 k-points, bands at 4 k-points): 10 s on 4 vCPUs (Intel Xeon 6975P-C).", "Our DFT code, r²SCAN DFPT Γ-point phonons, permittivity and Born charges with their ground state (16 atoms, 72 k-points, 336-point k-mesh for the density and further k-points of its own for the field's response): 9 s on one H100 GPU.", "pydefect, finite-size charge corrections, 12 runs: 2 to 3 s each on 4 vCPUs (AMD EPYC), summing to 29 s.", "Our DFT code, HSE06 single point of the perfect supercell for the step to the valence-band top (64 atoms, 1 k-point): 13 s on 16 vCPUs (Intel Xeon).", "Our DFT code, HSE06 single point with band edges for the step to the valence-band top (16 atoms, 80 k-points): 18 s on 16 vCPUs (Intel Xeon).", "Its runs, timed or not, include those on the perfect crystal, and the semilocal search for the defect's structures."]}}